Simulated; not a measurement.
{"formula": "Ca3IrAl3Si2", "space_group": "P-62m", "property": "optical response and colour of a metal", "method": {"name": "r²SCAN", "program": "dft", "known_error": "In our tests on 21 metals, its reflectance near 633 nm missed the measured one by 4 percentage points in the median, but by 19 to 28 in copper, TiN and AuAl₂, and in an earlier test by 38 in VN."}, "notes": ["The spectrum is that of independent particles, without local fields or spin–orbit coupling. The free electrons' damping isn't calculated, but taken as 0.1 eV. The transitions between bands are smeared by 0.1 eV, and their lifetimes, which would smooth peaks and dips, are left out.", "A reflectance is a flat surface's at normal incidence, and the colour is that of its mirror reflection in daylight. They and ε are means over polarisations. The film is free-standing and has that mean ε, and the sunlight is AM1.5G. The sphere is far smaller than the wavelength, and a value for a range is a mean over photon energy.", "The lowest plasmon is taken as the first energy at which ε₁ rises through zero with an ε₂ under 2, or under 5 if that zero is sharp. The strongest peak of energy loss can lie far higher. Over 8 eV ε₁ often grazes zero, so the plasmon can be many eV wide, and another zero could have counted. Its energy hasn't been tested against measurement."], "structure": {"cell": {"a": 6.87, "c": 4.355}, "sites": [["Ca", "3f", 0.4238, 0, 0], ["Ir", "1a", 0, 0, 0], ["Al", "3g", 0.7698, 0, 0.5], ["Si", "2d", "1/3", "2/3", 0.5]], "relaxed_in": "r²SCAN", "starting_structure": "a calculated one from the Alexandria database"}, "values": {"unscreened_plasma_energy_of_free_electrons_eV": 3.68, "least_unscreened_plasma_energy_over_polarisations_eV": 2.79, "polarisation_of_plasmon_and_onset": "across c", "lowest_plasmon_eV": 14.11, "interband_onset_eV": null, "reflectance_percent": {"450 nm": 44, "550 nm": 49, "633 nm": 47, "650 nm": 47}, "permittivity_at_633_nm": {"ε1": 5.9, "ε2": 18}, "interband_ε2": {"0.5 eV": 10, "0.75 eV": 12, "1 eV": 16, "1.25 eV": 19, "1.5 eV": 20, "2 eV": 18, "3 eV": 12, "5 eV": 7.3}, "colour_CIELAB": {"L*": 75, "a*": -1, "b*": 5, "C*": 5}, "sunlight_absorbed_by_an_opaque_piece_percent": 51, "daylight_through_a_10_nm_film_percent": 27, "width_of_hyperbolic_range_eV": 0.0, "absorption_of_a_small_sphere_in_water_um2_per_um3": {"400 to 700 nm": 16, "700 to 1350 nm": 5.5}, "mean_interband_ε2_from_800_to_2500_nm": 15}, "ground_state": {"method": "r²SCAN", "program": "dft", "energy_above_hull_meV_per_atom": 90, "magnetic_order": "none"}, "notes_on_the_results": {"notes": ["The free electrons' plasma energy is 3.68 eV (4.1 across c and 2.8 along c). The plasmon is given for light polarised across c, where the crystal conducts best. That polarisation's ε₁ first rises through zero at 0.80 eV, but with an ε₂ of 11 that is too damped to count as a plasmon. The lowest zero that is sharp, or has little loss, is the plasmon at 14.11 eV.", "Up to 8 eV, the mean ε₂ of the transitions between bands has local peaks of 21 at 1.6 eV and 14 at 4.2 eV. For light polarised across c, the ε₂ of the transitions between bands is already over 1 at 0.3 eV, the lowest energy that is looked at, so no onset is given. A clear window, in which it stays under 1 just above the plasmon, is looked for only where the plasmon lies under 5 eV.", "At 633 nm, depending on the polarisation, it reflects 45% across c and 52% along c, a contrast of 7 points.", "The absorption of a small sphere of it in water has no strong, clear peak between 0.5 and 5 eV, but rises to 75 μm² per μm³ by 5 eV. The sphere's plasmon needs ε₁ near −3.5 and a small ε₂.", "From 3.17 eV to 3.91 eV, ε₁ is negative for one polarisation and positive for another, and that is the widest of several such stretches. But to count as hyperbolic it has to be larger in size than ε₂ in both, and no such range is 0.05 eV wide. Within that stretch it comes nearest at 3.76 eV, where ε is −1.7 + 11i across c and 4.8 + 7.9i along c."]}, "run_times": {"this_property": ["r²SCAN single point with independent-particle optics (9 atoms, 490 k-points, 105 bands, k·p interpolation between the k-points): 78 s on 4 vCPUs (Intel Xeon)."]}}